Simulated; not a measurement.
{"series": "SiH2F2* → SiH2F* + F*, on the clean faces of conductors", "what_changes": "the face", "about": "These values are gathered from the members' own records, and the series may have further members that aren't given here. A pair of members is compared in the methods that have both. The methods disagree on it if two put it in opposite orders, each by more than any stated margin, and it's otherwise too close to tell if one is within that margin. Signs are counted likewise. A percentage is null where the mean size is within the margin. Agreement between methods doesn't show that they're right.", "quantities": [{"quantity": "the reaction's energy, in eV", "methods_and_checks": ["Plane-wave PAW DFT. rev-vdW-DF2 made the structures and vibrations, from starts that learned potentials proposed, and r²SCAN+rVV10, optB88-vdW and RPBE are single points on those structures. optB88-vdW is close kin to rev-vdW-DF2, so their agreement shows little, and RPBE has no dispersion, so it binds large fragments too weakly. A star marks what is adsorbed. Each fragment is alone in its cell on a clean face, where a film that grows is crowded and rough. Energies are electronic, with no zero-point energy unless they say so. Against 9 binding energies of H, O and small molecules on Ru, Rh and Ir, derived from measurements, the mean absolute error was 0.33 eV (29% of the mean size) in rev-vdW-DF2, 0.49 (43%) in r²SCAN+rVV10, 0.33 (29%) in optB88-vdW and 0.29 (25%) in RPBE. In rev-vdW-DF2, all of them were too strong. RPBE's error is mostly that of NH₃ and two alkanes, which it binds too weakly or not at all. In rev-vdW-DF2, 7 differences between them of over 0.2 eV (0.61 on average) were 25% off, and 100% had the right sign. So rev-vdW-DF2 missed our pass mark (0.2 eV and 25%, with differences under 50% off and 85% right in sign). Trends between faces are barely tested. No measured case had a halogen, a precursor or a large ligand, or was on Mo or a compound."], "members": [{"member": "C49-TiSi₂(021)", "note": "SiH2F2* is taken as it lands from the gas, with no full bond from its Si to the slab. A form with one may be much lower, and may be the one in which it lands on another face.", "rev-vdW-DF2": -0.63, "r²SCAN+rVV10": -0.74, "optB88-vdW": -0.6, "RPBE": -0.47}, {"member": "C54-TiSi₂(111)", "rev-vdW-DF2": 0.2, "r²SCAN+rVV10": 0.26, "optB88-vdW": 0.16, "RPBE": 0.14}, {"member": "C54-TiSi₂(131)", "rev-vdW-DF2": -0.95, "r²SCAN+rVV10": -0.98, "optB88-vdW": -0.95, "RPBE": -1.02}, {"member": "CoSi(100)", "rev-vdW-DF2": 0.13, "r²SCAN+rVV10": 0.03, "optB88-vdW": 0.21}, {"member": "CoSi₂(111)", "note": "SiH2F2* is taken as it lands from the gas, with no full bond from its Si to the slab. A form with one may be much lower, and may be the one in which it lands on another face.", "rev-vdW-DF2": -0.39, "r²SCAN+rVV10": -0.56, "optB88-vdW": -0.3, "RPBE": -0.15}, {"member": "CsCl-type RuSi(110)", "rev-vdW-DF2": 0.75, "r²SCAN+rVV10": 0.94, "optB88-vdW": 0.56, "RPBE": 0.67}, {"member": "HfSi(210)", "rev-vdW-DF2": -0.06, "r²SCAN+rVV10": 0.01, "optB88-vdW": -0.07, "RPBE": -0.09}, {"member": "Ir(211)", "note": "SiH2F2* is taken as it lands from the gas, with no full bond from its Si to the slab. A form with one may be much lower, and may be the one in which it lands on another face. SiH2F* has a pose 0.61 eV lower in rev-vdW-DF2 that counts as broken, though its Si–H distance is only 2.14 Å, so its energy depends on where a bond is taken to end.", "rev-vdW-DF2": -0.09, "r²SCAN+rVV10": -0.29, "optB88-vdW": -0.02, "RPBE": 0.03}, {"member": "IrSi(011)", "note": "SiH2F2* is taken as it lands from the gas, with no full bond from its Si to the slab. A form with one may be much lower, and may be the one in which it lands on another face.", "rev-vdW-DF2": -1.54, "r²SCAN+rVV10": -1.86, "optB88-vdW": -1.35, "RPBE": -1.33}, {"member": "MnP-type RhSi(011)", "rev-vdW-DF2": -0.91, "r²SCAN+rVV10": -0.99, "optB88-vdW": -0.89, "RPBE": -0.9}, {"member": "Mo(110)", "rev-vdW-DF2": 0.02, "r²SCAN+rVV10": 0.0, "optB88-vdW": 0.03, "RPBE": 0.09}, {"member": "Mo(111)", "rev-vdW-DF2": -1.13, "r²SCAN+rVV10": -1.24, "optB88-vdW": -1.02, "RPBE": -1.14}, {"member": "Mo(321)", "rev-vdW-DF2": -1.13, "r²SCAN+rVV10": -1.27, "optB88-vdW": -1.07, "RPBE": -1.13}, {"member": "Mo₃Si(110)", "rev-vdW-DF2": 0.49, "r²SCAN+rVV10": 0.68, "optB88-vdW": 0.43, "RPBE": 0.41}, {"member": "Mo₅Si₃(110)", "rev-vdW-DF2": 0.0, "r²SCAN+rVV10": 0.09, "optB88-vdW": -0.06, "RPBE": -0.03}, {"member": "NbSi₂(10-12)", "rev-vdW-DF2": 0.07, "r²SCAN+rVV10": 0.04, "optB88-vdW": -0.03, "RPBE": 0.07}, {"member": "NiSi(010)", "rev-vdW-DF2": -0.44, "r²SCAN+rVV10": -0.62, "optB88-vdW": -0.38, "RPBE": -0.37}, {"member": "NiSi(111)", "note": "SiH2F2* is taken as it lands from the gas, with no full bond from its Si to the slab. A form with one may be much lower, and may be the one in which it lands on another face.", "rev-vdW-DF2": -0.99, "r²SCAN+rVV10": -1.18, "optB88-vdW": -0.98, "RPBE": -0.93}, {"member": "NiSi₂(111)", "note": "SiH2F2* is taken as it lands from the gas, with no full bond from its Si to the slab. A form with one may be much lower, and may be the one in which it lands on another face.", "rev-vdW-DF2": -0.57, "r²SCAN+rVV10": -0.72, "optB88-vdW": -0.57, "RPBE": -0.45}, {"member": "PtSi(011)", "note": "SiH2F2* is taken as it lands from the gas, with no full bond from its Si to the slab. A form with one may be much lower, and may be the one in which it lands on another face.", "rev-vdW-DF2": -1.06, "r²SCAN+rVV10": -1.33, "optB88-vdW": -1.01, "RPBE": -1.06}, {"member": "TaSi₂(10-12)", "rev-vdW-DF2": 0.11, "r²SCAN+rVV10": 0.18, "optB88-vdW": -0.01, "RPBE": -0.01}, {"member": "Ti₅Si₃(0001)", "note": "SiH2F2* has no spin in r²SCAN+rVV10, which would make the slab a stronger magnet. Its energy includes rev-vdW-DF2's change with spin less the clean slab's, of -0.02 eV. SiH2F2* had the program's warning on its electronic state: unconfirmed state. F* has no spin in r²SCAN+rVV10, which would make the slab a stronger magnet. Its energy includes rev-vdW-DF2's change with spin less the clean slab's, of -0.04 eV. F* had the program's warning on its electronic state: changed order, unconfirmed state. SiH2F* has no spin in r²SCAN+rVV10, which would make the slab a stronger magnet. Its energy includes rev-vdW-DF2's change with spin less the clean slab's, of -0.01 eV. SiH2F* had the program's warning on its electronic state: unconfirmed state.", "rev-vdW-DF2": -1.03, "r²SCAN+rVV10": -1.01, "optB88-vdW": -1.01, "RPBE": -0.82}, {"member": "W(110)", "rev-vdW-DF2": 0.12, "r²SCAN+rVV10": 0.12, "optB88-vdW": 0.15, "RPBE": 0.24}, {"member": "ZrSi₂(021)", "note": "SiH2F2* is taken as it lands from the gas, with no full bond from its Si to the slab. A form with one may be much lower, and may be the one in which it lands on another face.", "rev-vdW-DF2": -0.85, "r²SCAN+rVV10": -0.97, "optB88-vdW": -0.8, "RPBE": -0.68}, {"member": "hexagonal MoSi₂(10-11)", "note": "SiH2F2* is taken as it lands from the gas, with no full bond from its Si to the slab. A form with one may be much lower, and may be the one in which it lands on another face. SiH2F* moves an atom of the slab by 0.94 Å, so it doesn't simply lie on the face as that was cut. SiH2F* has a pose 0.16 eV lower in rev-vdW-DF2 that counts as broken, though its Si–H distance is only 2.20 Å, so its energy depends on where a bond is taken to end.", "rev-vdW-DF2": -0.35, "r²SCAN+rVV10": -0.48, "optB88-vdW": -0.21, "RPBE": 0.09}, {"member": "tetragonal MoSi₂(110)", "rev-vdW-DF2": 0.43, "r²SCAN+rVV10": 0.61, "optB88-vdW": 0.35, "RPBE": 0.38}, {"member": "tetragonal MoSi₂(112)", "note": "SiH2F2* is taken as it lands from the gas, with no full bond from its Si to the slab. A form with one may be much lower, and may be the one in which it lands on another face.", "rev-vdW-DF2": -0.88, "r²SCAN+rVV10": -1.01, "optB88-vdW": -0.88, "RPBE": -0.89}, {"member": "tetragonal WSi₂(112)", "note": "SiH2F2* is taken as it lands from the gas, with no full bond from its Si to the slab. A form with one may be much lower, and may be the one in which it lands on another face.", "rev-vdW-DF2": -0.97, "r²SCAN+rVV10": -1.12, "optB88-vdW": -0.95, "RPBE": -0.97}, {"member": "δ-Ni₂Si(100)", "rev-vdW-DF2": 0.42, "r²SCAN+rVV10": 0.41, "optB88-vdW": 0.48, "RPBE": 0.5}]}, {"quantity": "the barrier, as the rise from the reactants to the highest of them, the top and the products, in eV", "methods_and_checks": ["Plane-wave PAW DFT. rev-vdW-DF2 made the structures and vibrations, from starts that learned potentials proposed, and r²SCAN+rVV10, optB88-vdW and RPBE are single points on those structures. optB88-vdW is close kin to rev-vdW-DF2, so their agreement shows little, and RPBE has no dispersion, so it binds large fragments too weakly. A star marks what is adsorbed. Each fragment is alone in its cell on a clean face, where a film that grows is crowded and rough. Energies are electronic, with no zero-point energy unless they say so. Against 15 barriers of small molecules on Ru, Rh, Ir and NiAl, derived from measurements (three are those of functionals that match molecular beams, one of them RPBE), the mean absolute error was 0.41 eV (46% of the mean size) in rev-vdW-DF2, 0.50 (55%) in r²SCAN+rVV10, 0.35 (39%) in optB88-vdW and 0.16 (18%) in RPBE. On average rev-vdW-DF2 put the 7 from the gas 0.56 eV (77%) too low, the 5 splittings on the surface 0.29 eV (31%) too low and the 3 recombinations 0.28 eV (22%) too high. In rev-vdW-DF2, 29 differences between them of over 0.2 eV (0.87 on average) were 58% off, and 86% had the right sign. So rev-vdW-DF2 missed our pass mark (0.2 eV and 25%, with differences under 50% off and 85% right in sign). RPBE met it. Trends between faces are barely tested. No measured case had a halogen, a precursor or a large ligand, or was on Mo or a silicide."], "members": [{"member": "C49-TiSi₂(021)", "note": "SiH2F2* is taken as it lands from the gas, with no full bond from its Si to the slab. A form with one may be much lower, and may be the one in which it lands on another face.", "rev-vdW-DF2": 0.64, "r²SCAN+rVV10": 0.69, "optB88-vdW": 0.68, "RPBE": 0.8}, {"member": "C54-TiSi₂(111)", "rev-vdW-DF2": 0.77, "r²SCAN+rVV10": 0.8, "optB88-vdW": 0.78, "RPBE": 0.83}, {"member": "C54-TiSi₂(131)", "rev-vdW-DF2": 0.12, "r²SCAN+rVV10": 0.22, "optB88-vdW": 0.09, "RPBE": 0.21}, {"member": "CoSi(100)", "note": "On PET-MAD the molecule broke as it landed in 23 of 112 tries, so it probably also has a faster way to split than this one.", "rev-vdW-DF2": 0.47, "r²SCAN+rVV10": 0.44, "optB88-vdW": 0.52, "RPBE": 0.64}, {"member": "CoSi₂(111)", "note": "SiH2F2* is taken as it lands from the gas, with no full bond from its Si to the slab. A form with one may be much lower, and may be the one in which it lands on another face.", "rev-vdW-DF2": 0.87, "r²SCAN+rVV10": 0.85, "optB88-vdW": 0.93, "RPBE": 1.11}, {"member": "CsCl-type RuSi(110)", "note": "On PET-MAD the molecule broke as it landed in 51 of 112 tries, so it probably also has a faster way to split than this one.", "rev-vdW-DF2": 1.21, "r²SCAN+rVV10": 1.32, "optB88-vdW": 1.13, "RPBE": 1.29}, {"member": "HfSi(210)", "note": "On the lowest proposed path DFT found no saddle, and its start relaxed straight to the products.", "r²SCAN+rVV10": 0.27, "optB88-vdW": 0.16, "RPBE": 0.36}, {"member": "Ir(211)", "note": "SiH2F2* is taken as it lands from the gas, with no full bond from its Si to the slab. A form with one may be much lower, and may be the one in which it lands on another face. SiH2F* has a pose 0.61 eV lower in rev-vdW-DF2 that counts as broken, though its Si–H distance is only 2.14 Å, so its energy depends on where a bond is taken to end. On PET-MAD the molecule broke as it landed in 79 of 112 tries, so it probably also has a faster way to split than this one.", "r²SCAN+rVV10": 0.55, "optB88-vdW": 0.7, "RPBE": 0.78}, {"member": "IrSi(011)", "note": "On the lowest proposed path DFT couldn't converge this step's saddle, so the barrier is only an estimate, which may be too high or too low. SiH2F2* is taken as it lands from the gas, with no full bond from its Si to the slab. A form with one may be much lower, and may be the one in which it lands on another face. ", "rev-vdW-DF2": 0.5, "r²SCAN+rVV10": 0.37, "optB88-vdW": 0.61, "RPBE": 0.8}, {"member": "MnP-type RhSi(011)", "note": "Further bonds part past its top.", "rev-vdW-DF2": 0.35, "r²SCAN+rVV10": 0.35, "optB88-vdW": 0.33, "RPBE": 0.41}, {"member": "Mo(110)", "note": "On PET-MAD the molecule broke as it landed in 32 of 48 tries, so it probably also has a faster way to split than this one.", "rev-vdW-DF2": 0.49, "r²SCAN+rVV10": 0.55, "optB88-vdW": 0.51, "RPBE": 0.5}, {"member": "Mo(111)", "note": "On PET-MAD the molecule broke as it landed in 65 of 112 tries, so it probably also has a faster way to split than this one.", "rev-vdW-DF2": 0.13, "r²SCAN+rVV10": 0.21, "optB88-vdW": 0.14, "RPBE": 0.17}, {"member": "Mo(321)", "note": "Further bonds part past its top. On PET-MAD the molecule broke as it landed in 82 of 112 tries, so it probably also has a faster way to split than this one.", "rev-vdW-DF2": 0.34, "r²SCAN+rVV10": 0.36, "optB88-vdW": 0.38, "RPBE": 0.29}, {"member": "Mo₃Si(110)", "rev-vdW-DF2": 0.68, "r²SCAN+rVV10": 0.73, "optB88-vdW": 0.72, "RPBE": 0.73}, {"member": "Mo₅Si₃(110)", "note": "On PET-MAD the molecule broke as it landed in 16 of 112 tries, so it probably also has a faster way to split than this one.", "rev-vdW-DF2": 1.38, "r²SCAN+rVV10": 1.5, "optB88-vdW": 1.42, "RPBE": 1.5}, {"member": "NbSi₂(10-12)", "rev-vdW-DF2": 0.55, "r²SCAN+rVV10": 0.6, "optB88-vdW": 0.61, "RPBE": 0.55}, {"member": "NiSi(010)", "rev-vdW-DF2": 0.75, "r²SCAN+rVV10": 0.77, "optB88-vdW": 0.79, "RPBE": 0.85}, {"member": "NiSi(111)", "note": "SiH2F2* is taken as it lands from the gas, with no full bond from its Si to the slab. A form with one may be much lower, and may be the one in which it lands on another face.", "rev-vdW-DF2": 0.61, "r²SCAN+rVV10": 0.53, "optB88-vdW": 0.68, "RPBE": 0.77}, {"member": "NiSi₂(111)", "note": "SiH2F2* is taken as it lands from the gas, with no full bond from its Si to the slab. A form with one may be much lower, and may be the one in which it lands on another face.", "rev-vdW-DF2": 0.92, "r²SCAN+rVV10": 0.97, "optB88-vdW": 0.96, "RPBE": 1.19}, {"member": "PtSi(011)", "note": "SiH2F2* is taken as it lands from the gas, with no full bond from its Si to the slab. A form with one may be much lower, and may be the one in which it lands on another face.", "rev-vdW-DF2": 0.66, "r²SCAN+rVV10": 0.59, "optB88-vdW": 0.73, "RPBE": 0.93}, {"member": "TaSi₂(10-12)", "rev-vdW-DF2": 0.58, "r²SCAN+rVV10": 0.62, "optB88-vdW": 0.63, "RPBE": 0.58}, {"member": "Ti₅Si₃(0001)", "note": "SiH2F2* has no spin in r²SCAN+rVV10, which would make the slab a stronger magnet. Its energy includes rev-vdW-DF2's change with spin less the clean slab's, of -0.02 eV. SiH2F2* had the program's warning on its electronic state: unconfirmed state. F* has no spin in r²SCAN+rVV10, which would make the slab a stronger magnet. Its energy includes rev-vdW-DF2's change with spin less the clean slab's, of -0.04 eV. F* had the program's warning on its electronic state: changed order, unconfirmed state. SiH2F* has no spin in r²SCAN+rVV10, which would make the slab a stronger magnet. Its energy includes rev-vdW-DF2's change with spin less the clean slab's, of -0.01 eV. SiH2F* had the program's warning on its electronic state: unconfirmed state. The top has no spin in r²SCAN+rVV10, which would make the slab a stronger magnet. Its energy includes rev-vdW-DF2's change with spin less the clean slab's, of -0.01 eV. The top had the program's warning on its electronic state: unconfirmed state. ", "rev-vdW-DF2": 0.28, "r²SCAN+rVV10": 0.36, "optB88-vdW": 0.29, "RPBE": 0.27}, {"member": "W(110)", "note": "On PET-MAD the molecule broke as it landed in 40 of 112 tries, so it probably also has a faster way to split than this one.", "rev-vdW-DF2": 0.41, "r²SCAN+rVV10": 0.42, "optB88-vdW": 0.45, "RPBE": 0.5}, {"member": "ZrSi₂(021)", "note": "SiH2F2* is taken as it lands from the gas, with no full bond from its Si to the slab. A form with one may be much lower, and may be the one in which it lands on another face.", "rev-vdW-DF2": 0.35, "r²SCAN+rVV10": 0.33, "optB88-vdW": 0.36, "RPBE": 0.62}, {"member": "hexagonal MoSi₂(10-11)", "note": "SiH2F2* is taken as it lands from the gas, with no full bond from its Si to the slab. A form with one may be much lower, and may be the one in which it lands on another face. SiH2F* moves an atom of the slab by 0.94 Å, so it doesn't simply lie on the face as that was cut. SiH2F* has a pose 0.16 eV lower in rev-vdW-DF2 that counts as broken, though its Si–H distance is only 2.20 Å, so its energy depends on where a bond is taken to end.", "rev-vdW-DF2": 0.8, "r²SCAN+rVV10": 0.76, "optB88-vdW": 0.86, "RPBE": 1.04}, {"member": "tetragonal MoSi₂(110)", "note": "On PET-MAD the molecule broke as it landed in 38 of 112 tries, so it probably also has a faster way to split than this one.", "rev-vdW-DF2": 0.78, "r²SCAN+rVV10": 0.94, "optB88-vdW": 0.72, "RPBE": 0.81}, {"member": "tetragonal MoSi₂(112)", "note": "SiH2F2* is taken as it lands from the gas, with no full bond from its Si to the slab. A form with one may be much lower, and may be the one in which it lands on another face.", "rev-vdW-DF2": 0.75, "r²SCAN+rVV10": 0.78, "optB88-vdW": 0.81, "RPBE": 0.98}, {"member": "tetragonal WSi₂(112)", "note": "SiH2F2* is taken as it lands from the gas, with no full bond from its Si to the slab. A form with one may be much lower, and may be the one in which it lands on another face.", "rev-vdW-DF2": 0.54, "r²SCAN+rVV10": 0.57, "optB88-vdW": 0.62, "RPBE": 0.77}, {"member": "δ-Ni₂Si(100)", "note": "On PET-MAD the molecule broke as it landed in 31 of 112 tries, so it probably also has a faster way to split than this one.", "rev-vdW-DF2": 0.96, "r²SCAN+rVV10": 1.01, "optB88-vdW": 1.03, "RPBE": 1.11}]}]}